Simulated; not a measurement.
{"material": "amorphous Ge₁₅Te₅₀Se₃₅", "nominal_atomic_percent": {"Ge": 15.0, "Se": 35.0, "Te": 50.0}, "how_its_cells_were_made": "A learned potential (a NEP) cooled 6 melts of about 100 atoms (starting temperature 1200 K) at 0.7 K/ps, under 0.3 GPa, and another, PET-MAD, annealed them. VASP, in r²SCAN+rVV10 without spin, then relaxed each glass's atoms and volume at 0 K. The melts were cooled under a load, which was chosen to bring six trial glasses near their measured densities. So fast a quench leaves more disorder than a real glass has, and the composition may really crystallise or unmix.", "cell": "Number 5 of 5. One cell's values scatter about the glass's.", "atoms_in_the_cell": {"Ge": 15, "Se": 35, "Te": 50}, "structure": {"method": "A learned potential's quench, last relaxed in r²SCAN+rVV10 by our DFT code.", "cubic_cell_side_angstrom": 15.118, "positions_angstrom": {"Ge": [[13.38, 11.63, 2.34], [7.64, 8.65, 14.61], [0.31, 4.32, 2.92], [14.75, 1.23, 1.39], [7.93, 9.15, 2.48], [10.46, 11.16, 4.53], [5.46, 3.43, 1.55], [12.06, 3.03, 2.94], [9.08, 5.83, 12.82], [12.69, 6.6, 2.53], [0.65, 7.39, 4.84], [11.75, 4.29, 12.32], [5.63, 6.88, 12.41], [5.04, 0.76, 4.1], [7.12, 1.01, 1.12]], "Se": [[8.09, 7.09, 1.24], [6.98, 14.87, 3.12], [13.91, 5.32, 12.03], [6.89, 5.0, 13.18], [5.35, 0.6, 6.46], [13.39, 7.31, 4.7], [13.92, 3.19, 4.41], [12.81, 11.14, 4.58], [6.58, 7.89, 10.46], [5.35, 8.65, 14.0], [4.68, 3.1, 3.77], [0.78, 2.35, 10.28], [9.66, 12.76, 3.06], [1.53, 2.69, 1.75], [13.98, 9.68, 1.09], [7.65, 4.12, 8.82], [1.76, 9.3, 3.97], [14.46, 5.71, 1.27], [0.34, 12.8, 2.53], [8.27, 10.64, 0.63], [1.92, 5.48, 4.17], [4.98, 1.55, 0.17], [3.1, 14.67, 3.48], [10.64, 4.89, 14.34], [12.73, 2.32, 0.76], [9.64, 8.91, 4.12], [7.86, 3.24, 1.54], [10.12, 5.13, 10.8], [8.4, 14.86, 14.72], [9.04, 8.22, 12.73], [10.86, 5.09, 2.8], [0.47, 0.17, 14.61], [2.33, 12.07, 12.29], [0.96, 7.46, 7.21], [4.52, 5.5, 0.9]], "Te": [[13.49, 14.09, 8.5], [12.1, 10.82, 13.43], [9.89, 8.7, 7.3], [4.43, 7.89, 9.03], [7.77, 14.05, 9.08], [5.37, 6.81, 6.69], [5.56, 9.18, 3.6], [9.29, 3.3, 7.02], [10.91, 8.84, 9.81], [9.8, 0.96, 11.0], [11.75, 8.44, 0.96], [14.96, 8.45, 10.48], [11.61, 13.13, 1.14], [4.25, 14.76, 9.95], [6.63, 10.18, 5.99], [0.86, 14.32, 7.26], [2.54, 8.31, 1.71], [3.24, 6.03, 11.94], [10.68, 12.53, 11.77], [4.79, 12.05, 6.71], [13.26, 8.29, 12.66], [14.52, 14.94, 3.56], [0.06, 5.06, 7.59], [9.96, 11.54, 7.05], [10.16, 1.58, 3.98], [13.25, 9.92, 8.83], [2.02, 10.44, 0.1], [13.82, 14.02, 11.58], [2.81, 14.51, 12.32], [7.97, 11.93, 12.16], [2.74, 4.6, 14.39], [12.26, 1.73, 12.05], [2.66, 10.64, 7.85], [5.55, 4.15, 7.34], [4.13, 12.3, 3.25], [2.25, 2.19, 7.05], [12.7, 5.47, 8.67], [4.95, 2.08, 10.75], [0.21, 3.21, 12.58], [2.93, 3.6, 9.24], [0.07, 11.66, 10.91], [4.31, 11.95, 0.53], [14.07, 13.11, 14.31], [11.41, 14.9, 5.64], [11.87, 1.21, 8.01], [0.8, 11.76, 6.2], [7.75, 14.6, 6.46], [6.96, 11.38, 9.66], [10.96, 5.44, 6.51], [7.86, 1.46, 12.85]]}}, "density": {"method": "The volume that VASP's r²SCAN+rVV10 gave after the learned potential's quench.", "known_error": "It was about 4% under the measured density in 32 chalcogenide glasses and films.", "g_per_cm3": 4.92}, "thermal_conductivity": {"method": "Calculated by the harmonic theory of Allen and Feldman, in r²SCAN+rVV10 without spin, by our plane-wave PAW DFT code. That relaxed the cell's atoms again at its volume, to 0.003 eV/Å, and found its force constants by perturbation theory, at 300 eV and Γ. They were interpolated to 4×4×4 wavevectors, with the long-ranged forces of the Born charges. A mode's diffusivity sums its couplings to the others by the heat flux, and we gave that sum's delta function a Gaussian's standard deviation of 0.29 meV, which is four spacings of the lower half of the modes. The modes have Bose–Einstein statistics, and the structure is frozen at every temperature. Anharmonicity, the long free paths of sound waves, any electrons' heat and a film's interfaces are left out.", "known_error": "It usually reads low, and it failed its check on changes. For about 35 chalcogenide glasses and films at room temperature, it gave a median of about 0.75 of the measured value, and 0.6 to 1.15 for eight in ten. Most bulk selenides read about 0.7, as did Ge₂Sb₂Te₅, the best-measured film, while one laboratory's films and two Te-rich glasses mostly read high. It followed the changes among bulk Ge–Ga–Se glasses, but among like tellurides it did worse than assuming none. Other temperatures are unchecked, and many such glasses soften or crystallise below 600 K.", "cautions": ["Some of these results are doubtful; see the notes after them."], "at_300_k_w_per_m_k": 0.119, "along_x_y_and_z_at_300_k_w_per_m_k": [0.11, 0.131, 0.114], "by_temperature_w_per_m_k": {"100 K": 0.112, "150 K": 0.116, "200 K": 0.117, "250 K": 0.118, "300 K": 0.119, "400 K": 0.119, "500 K": 0.119, "600 K": 0.119}, "notes_on_the_results": {"cautions": ["In this cell, some interpolated modes away from Γ are imaginary, and are left out."]}}, "dielectric_response": {"method": "Perturbation theory in r²SCAN+rVV10 by our DFT code, on one shifted k-point, with the ions' part from the harmonic modes at Γ. One soft mode can dominate that part in a cell.", "known_error": "These weren't checked against measurements, and defect levels in a quenched cell's gap can inflate them. In 99 chalcogenide cells the electronic constant was a median 6% above that of a method in VASP, and the static one 9%. In this cell, the program warned that the k-points may be too few for this response.", "electronic_dielectric_constant": 10.6, "static_dielectric_constant": 16.7, "mean_born_charges_e": {"Ge": 2.56, "Se": -1.41, "Te": 0.22}}, "notes_on_the_results": {"remarks": ["One melt gave no relaxation. The relaxation stalled."]}, "run_times": ["r²SCAN+rVV10 relaxation, perturbation theory with a field and Allen–Feldman sums in our DFT code (100 atoms): 3,115 s on 16 vCPUs (AMD EPYC)."]}